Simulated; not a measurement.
{"formula": "Cu3VSe4", "space_group": "P-43m", "property": "Raman spectrum", "method": {"name": "harmonic modes at Γ, from force constants, Born charges and Raman tensors by perturbation theory in r²SCAN, with Placzek's formula for a powder's areas at 532 nm and 300 K, off resonance", "program": "The DFT code, with our own scripts for the modes, their symmetries and their areas", "known_error": "In our tests on 40 insulators, half of 110 measured Raman lines were met within 1.4%, and nine in ten within 7%; the line of largest area was the one that is measured strongest in 8 of 10 crystals (whose spectra we took from memory), and no efficiency was set against a measured one."}, "notes": ["Strongest means of largest area. Widths aren't calculated, and a narrow line may stand taller.", "Only a few kinds of bond are examined in naming a mode's motion, so it may also stretch others.", "Polar modes are given at their transverse frequencies, with only the Raman area that is scattered within about 15 cm⁻¹ of those. Their longitudinal and oblique waves scatter at other frequencies, and are left out of the lines, the total and the shares.", "Copper's filled 3d levels lie too high in r²SCAN, which often makes the gap far too narrow, so the electrons' response may be several times too large.", "Stability away from Γ wasn't calculated.", "The remaining notes are on the crystal's structure and ground state.", "r²SCAN puts Cu's and Ag's filled d levels too high, so such a compound's gap is typically 0.6 to 1.1 eV too narrow, and can close."], "caution": "Some of these results are doubtful; see the notes after them.", "values": {"lines_allowed_by_symmetry": 6, "strongest_line_cm-1": 231, "strongest_line_percent_of_area": 59, "strongest_line_efficiency_1e-9_per_cm_per_sr": 5700, "total_efficiency_1e-9_per_cm_per_sr": 9800, "lines": [{"frequency_cm-1": 138, "symmetry": "T2", "area_percent_of_strongest": 3, "kinetic_energy_and_motion": "Se 51%, Cu 47%"}, {"frequency_cm-1": 165, "symmetry": "T2", "area_percent_of_strongest": 24, "kinetic_energy_and_motion": "Cu 64%, Se 20%, V 16%"}, {"frequency_cm-1": 191, "symmetry": "E", "area_percent_of_strongest": 39, "kinetic_energy_and_motion": "Se 100%"}, {"frequency_cm-1": 211, "symmetry": "T2", "area_percent_of_strongest": "<1", "kinetic_energy_and_motion": "Cu 51%, Se 49%; stretches Cu–Se"}, {"frequency_cm-1": 231, "symmetry": "A1", "area_percent_of_strongest": 100, "kinetic_energy_and_motion": "Se 100%"}, {"frequency_cm-1": 350, "symmetry": "T2", "area_percent_of_strongest": 4, "kinetic_energy_and_motion": "V 73%, Se 24%; stretches V–Se"}], "optical_modes_by_where_symmetry_allows_them": {"Raman": "A1 + E", "Raman and infrared": "4T2", "neither Raman nor infrared": "2T1"}, "mean_electronic_permittivity": 7.73}, "structure": {"cell": {"a": 5.582}, "sites": [["Cu", "3c", 0, 0.5, 0.5], ["V", "1b", 0.5, 0.5, 0.5], ["Se", "4e", 0.2573, 0.2573, 0.2573]], "relaxed_in": "r²SCAN", "starting_structure": "a calculated one from the Materials Project"}, "ground_state": {"method": "r²SCAN", "program": "dft", "energy_above_hull_meV_per_atom": 0, "magnetic_order": "none"}, "notes_on_the_results": {"notes": ["In the vibration at 231 cm⁻¹, with the largest move of an atom taken as 0.1 Å, the first-order changes of length include +0.10 Å for V–Se (2.35 Å long) and +0.03 Å for Cu–Se (2.39 Å long).", "With a least direct gap of only 1.34 eV in r²SCAN, the Raman strengths are rough, and in our test a gap of 1.2 eV gave ZnO the wrong strongest line. They grow fast as a gap narrows, so any error in the gap shows in them, and a laser of 2.33 eV that is near the real gap, or above it, gives other strengths, by resonance."]}, "run_times": {"this_property": ["r²SCAN DFPT Γ-point phonons, permittivity and Born charges with their ground state (8 atoms, 128 k-points, further k-points of its own for the field's response): 59 s on 4 vCPUs (AMD EPYC 9R45).", "r²SCAN DFPT Raman tensors and χ⁽²⁾ with their ground state (8 atoms, 4×4×4 k-mesh, further k-points of its own for the field's response): 43 s on 16 vCPUs (AMD EPYC).", "Together these used 15 vCPU-minutes."]}}